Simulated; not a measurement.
{"material": "amorphous SiO₂/largely crystalline HfO₂ with an oxide layer of 75% Zr and 25% Dy", "family": "dipole layers between amorphous silica and largely crystalline hafnia", "design": {"dopant": "Dy", "codopant": "Zr", "share": 75}, "added_cations_1e14_per_cm2": {"Dy": 1.81, "Zr": 5.44}, "method": "Learned potentials made this structure. NEP89 quenched the two films, and PET-MAD relaxed them, and then, with every mass set to 25 u, melted the middle of the stack at 5000 K, held it at 3200 K for 4.5 ps, cooled it to 1400 K in 9 ps and then to 100 K, and relaxed it. r²SCAN in our DFT code at 500 eV (PAW, Γ point, dipole correction) then relaxed it for up to 12 steps, towards 0.12 eV/Å. Atoms tagged 0 stayed where the potentials put them, and those tagged 2 moved as one body. The undoped stacks' and crystalline oxides' values were calculated beforehand in our DFT code, with the same PAW files. A threshold shift is the vacuum step of a blank, which is the same stack with a layer of HfO₂, less this stack's. The learned potential is poor for open 4f shells, so it melted Y in place of Dy, and only the DFT relaxation tells the two apart. There Dy is trivalent, with its 4f electrons held in the core, so their levels are left out of the gap.", "check_against_measurements": "This method missed its check: for six elements, differences between mean shifts were 0.32 V off, where 0.25 was allowed and predicting no change gives 0.44. That supports a large change's direction, and not its size. The other quantities are unchecked. Measured with Dy alone, in other stacks: about −0.25 V from a 1 nm cap, of which an unknown share reached the interface (Van Elshocht et al., Journal of Vacuum Science and Technology B 27, 209, 2009). No measured shift was compared for Zr.", "limits": "There is no silicon channel, gate metal or fixed charge, and the layer was put at the interface by hand. The potentials have no explicit long-range electrostatics. PET-MAD's energies favour large dipoles more than r²SCAN's do, so it probably exaggerates differences between layers. The slab's free faces can set its gap. The melt's height is fixed by an assumed volume for each oxide, which the added thickness mostly repeats.", "note": "This is one small glass. Its step scatters from glass to glass by 0.6 to 1.2 V, depending on the layer, so only the mean of many is a prediction. A state's shares are as our DFT code divides it among the atoms, and another division would give other shares.", "caution": "Some of these results are doubtful; see the notes after them.", "zero_of_the_shifts": "The blank only adds HfO₂ to HfO₂, which should shift nothing, yet its vacuum step lies 0.26 ± 0.05 V from that of the stack with no layer, for an unknown cause. So the zero of these shifts is unsure by about that much, and those from the blank were mostly more negative than the measured ones. This layer's mean shift is negative from the blank and positive from the stack with no layer, so the calculation doesn't show which way it moves a threshold.", "threshold_shift_of_all_cells_V": {"mean": -0.199, "standard_error": 0.063, "cells": 128, "mean_from_the_stack_with_no_layer": 0.065}, "r2SCAN": {"vacuum_step_hafnia_less_silica_eV": -1.712, "slab_gap_eV": 3.952, "highest_filled_state_shares": {"O": 0.95, "Si": 0.0, "Hf": 0.04, "Zr": 0.0, "Dy": 0.0}, "lowest_empty_state_shares": {"O": 0.38, "Si": 0.01, "Hf": 0.05, "Zr": 0.52, "Dy": 0.05}, "threshold_shift_V": 0.067, "largest_force_left_eV_per_angstrom": 0.108, "dopants": {"Dy": {"effective_coordination_number": 5.65, "oxygen_bond_angstrom": 2.287, "share_of_its_oxygens_on_Si": 0.42, "share_of_its_oxygens_on_Hf": 0.5}, "Zr": {"effective_coordination_number": 5.32, "oxygen_bond_angstrom": 2.078, "share_of_its_oxygens_on_Si": 0.3, "share_of_its_oxygens_on_Hf": 0.59}}, "Si_O_Si_bridges": 42, "oxygens_on_one_Si": 12, "O_O_bonds": 0}, "structure_from_the_learned_potentials": {"cell_angstrom": [10.5, 10.5, 29.0], "elements": "O O O O O O Si Si Si O O O Si O Si Si Si Si O O O O O Si O O O Si O O Si O O O Si O O O Si O O Si O O O O O Si Si O Si O O O O O Si O O Si O Si O Si Si Si O O Si O O O O Hf Hf O Hf Hf O O Hf O O O Hf O O O O O O O Hf O Hf O O O O O Hf Hf O O O Hf Hf Hf O Hf O Hf O O O Hf O Hf O O O O O Hf O O O O O Hf O O Hf O Hf O O O Hf O O Hf Hf O O Zr Zr Zr Dy Dy O O Zr O O O O O O O O Zr Zr O O O O", "tags": "11001100000011010001100001110101101101101100000100001011100001010101011112222112122221212122212121222122211211112112121221211112221211111111221211111111111111111111111", "positions_angstrom": [[0.836, 8.9, 13.939], [3.541, 5.148, 10.371], [2.245, 6.961, 5.867], [9.739, 0.756, 5.081], [1.305, 1.541, 11.27], [6.902, 10.416, 10.098], [4.377, 3.445, 6.649], [8.325, 4.834, 6.429], [2.793, 5.748, 6.796], [3.972, 4.904, 6.016], [1.731, 2.239, 8.719], [9.006, 8.667, 5.408], [2.045, 2.141, 12.606], [2.446, 0.778, 13.504], [6.05, 4.673, 8.657], [8.058, 2.152, 13.354], [5.438, 9.182, 6.485], [8.047, 7.608, 6.206], [8.058, 1.578, 6.852], [8.96, 7.933, 14.835], [4.057, 7.789, 10.428], [2.16, 9.079, 7.618], [0.265, 2.458, 6.657], [9.608, 6.411, 8.44], [4.755, 3.789, 8.209], [6.942, 4.06, 9.888], [5.215, 9.451, 12.389], [2.272, 9.604, 13.594], [3.973, 8.956, 5.81], [9.978, 7.005, 12.535], [6.451, 1.424, 6.729], [7.903, 3.422, 12.337], [5.29, 1.169, 16.346], [10.213, 9.863, 7.288], [8.937, 6.935, 11.302], [9.724, 1.39, 9.737], [1.187, 9.284, 5.21], [5.636, 6.143, 9.17], [3.911, 4.45, 11.796], [9.506, 5.06, 7.542], [9.532, 6.114, 10.01], [10.31, 7.583, 14.022], [5.422, 9.258, 8.128], [1.712, 4.614, 7.267], [3.032, 2.526, 6.535], [6.487, 8.022, 6.079], [5.645, 2.652, 6.017], [4.088, 6.452, 9.547], [9.346, 2.083, 5.991], [3.34, 6.514, 8.108], [2.411, 8.58, 6.082], [6.914, 4.845, 7.276], [6.643, 1.875, 14.176], [8.411, 7.38, 7.814], [0.813, 9.992, 9.555], [0.106, 1.47, 18.048], [0.835, 1.217, 9.736], [0.404, 7.352, 8.211], [8.251, 6.157, 5.492], [1.647, 2.975, 7.29], [6.047, 0.08, 5.926], [4.09, 9.183, 11.28], [5.942, 1.275, 8.262], [7.031, 4.498, 11.474], [10.173, 9.781, 5.667], [5.582, 10.481, 9.182], [8.738, 3.546, 5.507], [4.273, 10.391, 10.148], [0.667, 8.96, 8.232], [5.514, 4.459, 12.033], [0.523, 6.316, 14.734], [3.382, 2.907, 12.01], [3.926, 9.326, 17.937], [2.064, 4.472, 22.387], [9.061, 4.465, 22.393], [0.312, 0.33, 22.095], [0.318, 7.055, 23.488], [7.475, 7.922, 19.752], [3.273, 6.544, 15.424], [7.316, 5.58, 22.108], [9.045, 0.146, 18.458], [7.316, 0.331, 22.102], [5.567, 5.911, 23.919], [0.297, 3.052, 21.904], [3.814, 1.802, 23.488], [9.151, 4.181, 20.167], [2.062, 0.662, 23.905], [5.436, 4.154, 20.268], [5.561, 3.1, 23.873], [2.114, 6.904, 20.116], [2.073, 8.355, 23.851], [3.832, 8.304, 21.9], [0.309, 1.803, 23.487], [9.134, 6.816, 20.075], [3.822, 7.057, 23.488], [0.526, 4.066, 18.222], [9.068, 8.352, 23.865], [1.317, 3.145, 13.657], [2.068, 5.915, 23.911], [2.056, 3.102, 23.854], [5.568, 9.717, 22.384], [0.337, 8.002, 19.77], [9.064, 0.657, 23.913], [3.817, 0.331, 22.093], [5.572, 8.353, 23.863], [5.58, 0.271, 18.482], [7.769, 8.468, 16.313], [5.567, 4.466, 22.396], [8.961, 1.657, 19.964], [3.845, 2.82, 19.926], [1.918, 1.654, 19.918], [4.264, 7.962, 16.267], [5.559, 0.657, 23.911], [3.726, 4.042, 18.24], [2.117, 4.189, 20.288], [7.312, 1.803, 23.495], [5.394, 9.511, 20.195], [9.063, 9.716, 22.386], [5.652, 3.797, 16.486], [9.071, 5.91, 23.917], [3.822, 3.052, 21.907], [7.152, 9.408, 18.317], [3.82, 5.579, 22.103], [1.909, 0.32, 18.387], [5.977, 9.023, 15.542], [3.81, 1.413, 18.411], [8.85, 3.77, 16.842], [9.055, 3.1, 23.871], [7.31, 3.05, 21.91], [2.066, 9.721, 22.38], [9.042, 9.4, 20.174], [0.314, 5.578, 22.102], [3.854, 8.114, 19.734], [7.228, 4.614, 18.596], [0.207, 2.758, 19.786], [2.204, 9.452, 20.112], [3.627, 6.721, 18.082], [0.445, 6.592, 18.218], [2.066, 5.467, 18.683], [5.698, 6.934, 19.6], [0.312, 8.302, 21.902], [7.32, 7.057, 23.495], [7.292, 2.948, 19.81], [7.322, 8.301, 21.905], [8.225, 7.122, 17.791], [2.142, 5.234, 14.501], [3.776, 2.562, 16.676], [9.205, 5.334, 18.325], [0.324, 2.698, 16.049], [5.273, 0.042, 14.206], [2.66, 9.15, 12.082], [8.751, 8.483, 10.882], [5.462, 5.428, 18.059], [3.388, 9.291, 14.764], [8.96, 2.437, 14.69], [5.664, 1.663, 19.971], [7.302, 1.62, 18.032], [8.48, 0.839, 12.514], [5.868, 6.798, 16.692], [2.153, 1.291, 16.538], [0.331, 9.462, 18.326], [8.683, 10.478, 10.751], [7.228, 2.591, 16.173], [3.206, 5.373, 12.888], [7.652, 5.996, 11.693], [2.296, 3.888, 16.011], [8.696, 10.221, 16.519]]}, "structure_after_r2SCAN": {"cell_angstrom": [10.5, 10.5, 29.0], "elements": "O O O O O O Si Si Si O O O Si O Si Si Si Si O O O O O Si O O O Si O O Si O O O Si O O O Si O O Si O O O O O Si Si O Si O O O O O Si O O Si O Si O Si Si Si O O Si O O O O Hf Hf O Hf Hf O O Hf O O O Hf O O O O O O O Hf O Hf O O O O O Hf Hf O O O Hf Hf Hf O Hf O Hf O O O Hf O Hf O O O O O Hf O O O O O Hf O O Hf O Hf O O O Hf O O Hf Hf O O Zr Zr Zr Dy Dy O O Zr O O O O O O O O Zr Zr O O O O", "tags": "11001100000011010001100001110101101101101100000100001011100001010101011112222112122221212122212121222122211211112112121221211112221211111111221211111111111111111111111", "positions_angstrom": [[0.712, 9.003, 13.797], [3.568, 5.089, 10.296], [2.245, 6.961, 5.867], [9.739, 0.756, 5.081], [1.217, 1.577, 11.217], [6.873, 10.399, 10.102], [4.377, 3.445, 6.649], [8.325, 4.834, 6.429], [2.793, 5.748, 6.796], [3.972, 4.904, 6.016], [1.731, 2.239, 8.719], [9.006, 8.667, 5.408], [1.98, 2.186, 12.518], [2.404, 0.827, 13.397], [6.05, 4.673, 8.657], [8.062, 2.127, 13.205], [5.438, 9.182, 6.485], [8.047, 7.608, 6.206], [8.058, 1.578, 6.852], [8.805, 8.01, 14.567], [3.994, 7.764, 10.398], [2.16, 9.079, 7.618], [0.265, 2.458, 6.657], [9.608, 6.411, 8.44], [4.755, 3.789, 8.209], [6.941, 4.048, 9.866], [5.142, 9.406, 12.311], [2.166, 9.663, 13.462], [3.973, 8.956, 5.81], [10.019, 6.975, 12.442], [6.451, 1.424, 6.729], [7.937, 3.419, 12.228], [5.191, 1.265, 16.105], [10.213, 9.863, 7.288], [8.922, 6.907, 11.257], [9.683, 1.381, 9.612], [1.187, 9.284, 5.21], [5.648, 6.148, 9.173], [3.908, 4.428, 11.736], [9.506, 5.06, 7.542], [9.522, 6.065, 9.992], [10.228, 7.66, 13.907], [5.422, 9.258, 8.128], [1.712, 4.614, 7.267], [3.032, 2.526, 6.535], [6.487, 8.022, 6.079], [5.645, 2.652, 6.017], [4.092, 6.431, 9.528], [9.346, 2.083, 5.991], [3.34, 6.514, 8.108], [2.411, 8.58, 6.082], [6.914, 4.845, 7.276], [6.612, 1.873, 13.959], [8.411, 7.38, 7.814], [0.783, 9.99, 9.554], [0.008, 1.54, 17.786], [0.792, 1.227, 9.683], [0.404, 7.352, 8.211], [8.251, 6.157, 5.492], [1.647, 2.975, 7.29], [6.047, 0.08, 5.926], [4.021, 9.175, 11.201], [5.942, 1.275, 8.262], [7.021, 4.5, 11.438], [10.173, 9.781, 5.667], [5.565, 10.484, 9.171], [8.738, 3.546, 5.507], [4.225, 10.4, 10.095], [0.667, 8.96, 8.232], [5.507, 4.428, 12.017], [0.443, 6.462, 14.726], [3.366, 2.894, 11.973], [3.847, 9.398, 17.688], [1.964, 4.551, 22.101], [8.961, 4.545, 22.107], [0.212, 0.41, 21.809], [0.217, 7.135, 23.202], [7.393, 7.989, 19.478], [3.236, 6.581, 15.195], [7.215, 5.66, 21.822], [8.956, 0.21, 18.179], [7.215, 0.411, 21.816], [5.466, 5.991, 23.633], [0.196, 3.132, 21.618], [3.713, 1.882, 23.202], [9.068, 4.256, 19.886], [1.962, 0.742, 23.619], [5.331, 4.241, 19.983], [5.461, 3.179, 23.586], [2.021, 6.979, 19.833], [1.972, 8.435, 23.565], [3.731, 8.384, 21.614], [0.208, 1.883, 23.201], [9.042, 6.882, 19.823], [3.722, 7.137, 23.201], [0.43, 4.134, 17.931], [8.968, 8.432, 23.579], [1.223, 3.198, 13.529], [1.968, 5.995, 23.625], [1.955, 3.182, 23.568], [5.467, 9.797, 22.097], [0.243, 8.072, 19.489], [8.964, 0.737, 23.627], [3.716, 0.411, 21.807], [5.472, 8.433, 23.577], [5.48, 0.344, 18.22], [7.632, 8.535, 16.064], [5.467, 4.546, 22.11], [8.862, 1.736, 19.694], [3.75, 2.891, 19.65], [1.821, 1.736, 19.646], [4.188, 8.023, 16.039], [5.458, 0.736, 23.625], [3.636, 4.116, 17.985], [2.008, 4.271, 20.001], [7.211, 1.883, 23.209], [5.28, 9.611, 19.931], [8.963, 9.796, 22.1], [5.564, 3.882, 16.249], [8.97, 5.989, 23.631], [3.721, 3.132, 21.621], [7.043, 9.483, 18.057], [3.719, 5.659, 21.817], [1.816, 0.396, 18.125], [5.852, 9.129, 15.314], [3.716, 1.485, 18.153], [8.728, 3.874, 16.601], [8.954, 3.18, 23.585], [7.209, 3.13, 21.624], [1.965, 9.801, 22.094], [8.946, 9.468, 19.891], [0.213, 5.658, 21.816], [3.763, 8.187, 19.469], [7.142, 4.735, 18.367], [0.108, 2.837, 19.507], [2.103, 9.535, 19.84], [3.544, 6.789, 17.819], [0.352, 6.667, 17.957], [1.969, 5.543, 18.393], [5.601, 7.035, 19.341], [0.211, 8.382, 21.616], [7.219, 7.137, 23.208], [7.208, 3.029, 19.531], [7.221, 8.381, 21.619], [8.171, 7.229, 17.537], [2.022, 5.333, 14.329], [3.685, 2.655, 16.425], [9.112, 5.421, 18.049], [0.243, 2.797, 15.86], [5.116, 0.144, 14.021], [2.566, 9.197, 11.961], [8.729, 8.441, 10.803], [5.371, 5.494, 17.807], [3.265, 9.334, 14.625], [8.921, 2.432, 14.549], [5.579, 1.755, 19.692], [7.22, 1.696, 17.766], [8.548, 0.822, 12.399], [5.818, 6.89, 16.465], [2.065, 1.396, 16.294], [0.247, 9.534, 18.05], [8.699, 10.438, 10.645], [7.145, 2.664, 15.931], [3.152, 5.383, 12.757], [7.629, 5.996, 11.68], [2.2, 4.016, 15.83], [8.59, 10.273, 16.262]]}, "notes_on_the_results": {"known_limit": "Where our DFT code holds a lanthanide's 4f shell in the core, it uses pslibrary's PAW files with an added f projector. That projector was set by agreement with VASP, so a repeat in VASP isn't wholly independent. "}, "run_times": ["melt and quench of 2 cells with the learned potential PET-MAD, 64 runs (167 atoms): 2,020 to 5,222 s each on 4 vCPUs (AMD EPYC, Intel Xeon).", "r²SCAN relaxation in our DFT code, 128 runs (167 atoms): 122 to 805 s each on 16 vCPUs (AMD EPYC, Intel Xeon).", "HSE06 single point in our DFT code, 4 runs (167 atoms): 458 to 646 s each on 16 vCPUs (AMD EPYC)."]}